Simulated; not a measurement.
{"title": "On GaF₃(01-12) at its fivefold site, one Ga atom takes 1 DME", "sort": "ligand addition", "process": "A model of a step in thermal atomic layer etching. Materials and reagents are varied systematically, so this pair needn't be a known or workable etch.", "surface": "GaF₃(01-12) at its fivefold site. The reacting atom is one of the top Ga atoms, chosen for its low coordination. It starts with 5 F as neighbours, of which no F is terminal.", "notation": "Each energy is that of its equation's right side less the left, so it's negative where energy is released. What isn't in square brackets is a gas. DME is 1,2-dimethoxyethane.", "series": [{"series": "On fluorides and fluorinated surfaces, a metal atom takes 1 DME", "what_changes": "the surface", "here": "GaF₃(01-12) at its fivefold site"}, {"series": "On GaF₃(01-12) at its fivefold site, one Ga atom takes 1 of a neutral base", "what_changes": "the ligand", "here": "DME"}], "method": {"slab": "The slab was cut from the crystal, at r²SCAN+rVV10's lattice, as a stoichiometric and nonpolar one whose ending the learned potential PET-MAD chose. Both its sides were relaxed in r²SCAN+rVV10 before its lowest atoms were held. For this record DFT relaxed all but the 56 held atoms of the slab's 192 (Ga₄₈F₁₄₄), in a periodic cell of 14.21 by 14.21 Å at 86° (2.01 nm²) that is 30 Å high.", "dft": "Plane-wave PAW DFT in our DFT code, with a cutoff of 570 eV (around which the plane waves fade out), the Γ point alone, Gaussian smearing of 0.02 eV and a dipole correction. Each gas is one molecule in a box, at the same cutoff. Structures were converged on r²SCAN+rVV10's own forces, to 0.03 eV/Å unless a doubt says otherwise, by our optimiser, in which a learned potential only chooses the next point. Each energy is then a single point with a search for lower electronic states, magnetic ones included. The values in HSE06-D3(BJ), rev-vdW-DF2, RPBE and ωB97M-V are such single points on r²SCAN+rVV10's structures, and not those methods' own minima or saddles. RPBE has no dispersion term, so can put a state that dispersion binds, as it does a large adsorbed molecule, far too high.", "search": "Each changed surface was searched with the potential PET-MAD-S 1.6, learned from r²SCAN without spin, with D3(BJ) added, in 192 to 480 relaxations from random starts, short hot dynamics, ligands placed anew and hops of anions. Only forms in which every ligand is whole and bonded to the reacting atom, and no other metal atom has moved by over 1.6 Å, were counted. Those counts include a deeper search, from new starts and with more moves of anions, for the surface without its Ga atom and 3 F. For the surface with 1 DME on its Ga atom, DFT also relaxed a form that was found from another start. The vacancy was also searched without the limit on moves. More starts were then made from these states' forms and their relatives' (with other ligands, or more or fewer, on this slab or a like one), and most were first relaxed and ranked with a second learned potential. Such a start led DFT to the given form of [the surface without its Ga atom and 3 F, with its other metal atoms free to change sites]. This record's counts and times leave out that ranking, and the starts that weren't kept. Molecules' shapes and spins were searched with the learned potential OrbMol-v2. DFT relaxed the lowest one or few of each, and its own lowest is given. A lower form may exist.", "crystal": "The bulk crystal is GaF₃ in the space group R-3c, relaxed in r²SCAN+rVV10, with a 5×5×5 mesh of k-points."}, "known_errors": ["This sort of step hasn't been checked against measurements on surfaces.", "A search with twice the effort and another seed led DFT to a form of one of the changed surfaces over 0.1 eV lower in 11 of 46 repeated cases (by up to 1.33 eV). Those repeats were made without any deeper search. On halides, slabs with 1.5 to 2.1 times the atoms changed 12 cases' energies by 0.076 eV on average (2.1% of their mean size), and by at most 0.22. VASP, on the same structures and where it found the same total moments, changed 26 cases' energies by 0.035 eV on average (1.3% of their mean size), and by at most 0.18. A finer k-mesh changed 24 cases' energies by 0.007 eV on average (0.2% of their mean size), and by at most 0.08.", "With two or more ligands on the atom, one search alone can miss a far lower form. ", "Molecules and crystals passed our check of the changes between like cases, against measured or tabulated enthalpies, which include the vibrations that these energies lack. r²SCAN+rVV10's mean errors, with their shares of the enthalpies' mean size, were 0.17 eV (5%) for 19 sublimations of halides, 0.10 eV (9%) for 13 gaseous dimers and adducts, 0.31 eV (33%) for 9 gas reactions that each exchange two to four F for Cl (half of it from InF₃ alone) and 0.33 eV (35%) for 4 reactions that form gaseous acetylacetonates. In the first two groups its values mostly lie above the enthalpies. On r²SCAN+rVV10's structures the four shares were 4, 8, 50 and 52% in HSE06-D3(BJ); 11, 10, 39 and 46% in rev-vdW-DF2; 43, 42, 41 and 53% in RPBE; 4, 5, 35 and 24% in ωB97M-V.", "Energies are electronic ones, extrapolated to no smearing, with no zero-point, thermal or entropy terms and no spin–orbit coupling. They hold for this slab and coverage, and the slab's size wasn't varied for this case.", "These are differences between minima. No barrier was calculated, nor any decomposition of the ligands, and each gas is the one written molecule, though some would condense or form larger ones."], "values": [{"quantity": "energy to take up the last ligand", "definition": "[the starting surface] + DME → [the surface with 1 DME on its Ga atom]", "eV": {"r²SCAN+rVV10": -2.55, "HSE06-D3(BJ)": -2.1, "rev-vdW-DF2": -1.98, "RPBE": -0.23, "ωB97M-V": -2.51}, "agreement": "The 4 methods with dispersion agree on the sign, and span 0.57 eV, or 22% of r²SCAN+rVV10's value. RPBE, without dispersion, has the same sign as r²SCAN+rVV10."}, {"quantity": "energy for the atom to leave with its ligands", "definition": "[the surface with 1 DME on its Ga atom] → [the surface without its Ga atom and 3 F] + GaF₃(DME)", "eV": {"r²SCAN+rVV10": 5.71, "HSE06-D3(BJ)": 4.98, "rev-vdW-DF2": 4.43, "RPBE": 1.83, "ωB97M-V": 5.53}, "agreement": "The 4 methods with dispersion agree on the sign, and span 1.28 eV, or 22% of r²SCAN+rVV10's value. RPBE, without dispersion, has the same sign as r²SCAN+rVV10."}, {"quantity": "energy for the atom to leave as its plain halide", "definition": "[the starting surface] → [the surface without its Ga atom and 3 F] + GaF₃", "eV": {"r²SCAN+rVV10": 4.76, "HSE06-D3(BJ)": 4.23, "rev-vdW-DF2": 3.73, "RPBE": 2.28, "ωB97M-V": 4.55}, "agreement": "The 4 methods with dispersion agree on the sign, and span 1.03 eV, or 22% of r²SCAN+rVV10's value. RPBE, without dispersion, has the same sign as r²SCAN+rVV10."}, {"quantity": "energy of the whole removal from this site", "definition": "[the starting surface] + DME → [the surface without its Ga atom and 3 F] + GaF₃(DME)", "eV": {"r²SCAN+rVV10": 3.16, "HSE06-D3(BJ)": 2.88, "rev-vdW-DF2": 2.45, "RPBE": 1.61, "ωB97M-V": 3.02}, "agreement": "The 4 methods with dispersion agree on the sign, and span 0.71 eV, or 22% of r²SCAN+rVV10's value. RPBE, without dispersion, has the same sign as r²SCAN+rVV10."}, {"quantity": "energy of the vacancy's healing", "definition": "[the surface without its Ga atom and 3 F] → [the surface without its Ga atom and 3 F, with its other metal atoms free to change sites]", "eV": {"r²SCAN+rVV10": -1.06, "HSE06-D3(BJ)": -1.05, "rev-vdW-DF2": -1.06, "RPBE": -1.36, "ωB97M-V": -1.1}, "agreement": "The 4 methods with dispersion agree on the sign, and span 0.05 eV, or 5% of r²SCAN+rVV10's value. RPBE, without dispersion, has the same sign as r²SCAN+rVV10."}, {"quantity": "energy of the whole removal from the bulk crystal", "definition": "[one Ga atom's share of the bulk crystal] + DME → GaF₃(DME)", "eV": {"r²SCAN+rVV10": 1.33, "HSE06-D3(BJ)": 1.18, "rev-vdW-DF2": 0.93, "RPBE": 0.46, "ωB97M-V": 1.23}, "agreement": "The 4 methods with dispersion agree on the sign, and span 0.40 eV, or 30% of r²SCAN+rVV10's value. RPBE, without dispersion, has the same sign as r²SCAN+rVV10."}], "notes": ["With 1 DME, 1 of the surface's own F has gone to a new site, and that state's energy includes this, on which the methods can differ much.", "The energies of leaving and removal are to the vacancy at the atom's own site. Adding the energy of healing gives them once its neighbours have moved."], "states": {"about": "All of these are r²SCAN+rVV10's, unless a key names another method. An atom's number is its place in the cell, and a bonded neighbour is any atom within about 1.3 times the sum of the covalent radii. A slab's gap and edges are those of the whole thin slab at its k-points, surface states and underside included, so they aren't the material's own. Where a molecule has no bound empty level, its LUMO is a state of its box. The dipole is the whole cell's, and is positive where its positive end is on top. Numbers differ from state to state. Positions are those of the reacting atom, its ligands and their bonded neighbours, or of the atoms around a vacancy, with the vacuum along +z.", "each": [{"state": "the starting surface", "formula": "Ga₄₈F₁₄₄", "bonded_neighbours_Å": {"Ga44": "F173 1.83, F96 1.84, F172 1.84, F171 1.85, F175 1.85"}, "bonds_that_tie_it_to_the_surface_Å": {"Ga44": [1.83, 1.84, 1.84, 1.85, 1.85]}, "bader_charges_e": {"Ga44": 2.23}, "gap_eV": {"r²SCAN+rVV10": 4.49, "HSE06-D3(BJ)": 6.03}, "band_edges_from_the_vacuum_eV": {"r²SCAN+rVV10": {"highest_filled": -10.25, "lowest_empty": -5.76}, "HSE06-D3(BJ)": {"highest_filled": -11.43, "lowest_empty": -5.4}}, "dipole_e_Å": 0.0, "positions_Å": "Ga44 1.17 7.77 14.68; F96 -0.48 7.32 15.37; F171 2.97 8.10 14.45; F172 1.01 9.45 15.44; F173 0.60 8.18 12.99; F175 1.55 5.98 14.48"}, {"state": "the surface with 1 DME on its Ga atom", "formula": "Ga₄₈C₄H₁₀O₂F₁₄₄", "other_starts_relaxed_by_dft_lie_higher_by_eV": [0.41, 0.7, 0.8, 0.87], "bonded_neighbours_Å": {"Ga44": "F96 1.84, F171 1.86, F172 1.87, F175 1.89, F173 1.90, O197 2.05"}, "bonds_that_tie_it_to_the_surface_Å": {"Ga44": [1.84, 1.86, 1.87, 1.89, 1.9]}, "ligands'_bonds_to_metal_atoms_Å": ["DME: O193–Ga45 1.96, O197–Ga44 2.05"], "rise_from_its_starting_place_Å": 0.27, "bader_charges_e": {"Ga44": 2.23, "O193": -1.14, "O197": -1.12, "sum over the ligands": 0.25}, "gap_eV": {"r²SCAN+rVV10": 4.19, "HSE06-D3(BJ)": 5.5}, "band_edges_from_the_vacuum_eV": {"r²SCAN+rVV10": {"highest_filled": -8.59, "lowest_empty": -4.4}, "HSE06-D3(BJ)": {"highest_filled": -9.52, "lowest_empty": -4.02}}, "dipole_e_Å": 1.52, "positions_Å": "Ga44 1.20 7.77 14.95; Ga45 1.01 4.17 14.98; F96 -0.57 7.36 15.26; F171 3.00 8.13 14.61; F172 0.87 9.57 15.32; F173 0.75 8.08 13.13; F175 1.58 5.94 14.64; O193 0.94 4.58 16.90; C194 1.23 3.53 17.87; C195 0.02 5.59 17.39; C196 0.73 6.79 17.93; O197 1.51 7.56 16.97; C198 2.01 8.75 17.66; H199 2.03 2.92 17.46; H200 1.57 4.02 18.79; H201 0.32 2.96 18.04; H202 -0.66 5.83 16.59; H203 -0.57 5.15 18.19; H204 -0.04 7.45 18.34; H205 1.43 6.52 18.73; H206 1.16 9.37 17.94; H207 2.57 8.41 18.52; H208 2.67 9.27 16.99"}, {"state": "DME", "formula": "C₄H₁₀O₂", "bader_charges_e": {"O5": -1.12}}, {"state": "the surface without its Ga atom and 3 F", "formula": "Ga₄₇F₁₄₁", "other_starts_relaxed_by_dft_lie_higher_by_eV": [0.08, 0.1, 0.12, 0.19], "bonded_neighbours_Å": {"F170": "Ga40 1.77", "F172": "Ga44 1.72", "F95": "Ga15 1.73", "Ga47": "F180 1.72, F158 1.84, F173 1.89, F166 1.92, F76 1.93", "Ga44": "F172 1.72, F168 1.85, F169 1.89, F98 1.91, F171 1.92", "Ga45": "F179 1.72, F140 1.83, F127 1.86, F148 1.94, F167 1.97", "Ga31": "F174 1.86, F138 1.87, F141 1.90, F139 1.91, F137 1.92, F140 1.94"}, "gap_eV": {"r²SCAN+rVV10": 4.33, "HSE06-D3(BJ)": 5.87}, "dipole_e_Å": 0.64, "positions_Å": "Ga31 8.52 7.81 14.83; Ga44 1.09 4.17 14.93; Ga45 5.00 7.67 15.12; Ga47 1.45 11.27 14.92; F95 12.64 7.85 16.36; F170 0.66 8.26 12.97; F172 1.39 5.84 15.25"}, {"state": "GaF₃(DME)", "formula": "GaC₄H₁₀O₂F₃", "other_starts_relaxed_by_dft_lie_higher_by_eV": [0.07], "bonded_neighbours_Å": {"Ga1": "F4 1.76, F3 1.76, F2 1.77, O5 2.08, O9 2.27"}, "bader_charges_e": {"Ga1": 2.1, "F2": -0.75, "F3": -0.75, "F4": -0.74, "O5": -1.15, "O9": -1.13}, "homo_lumo_gap_eV": {"r²SCAN+rVV10": 6.7, "HSE06-D3(BJ)": 7.66}, "positions_Å": "Ga1 7.49 8.80 8.77; F2 6.25 9.68 9.66; F3 8.82 9.89 8.36; F4 6.64 7.90 7.53; O5 8.12 8.04 10.60; C6 7.26 8.00 11.76; C7 9.21 7.12 10.67; C8 10.00 7.28 9.40; O9 9.03 7.18 8.37; C10 9.59 7.29 7.05; H11 6.47 8.72 11.57; H12 6.85 6.99 11.87; H13 7.85 8.27 12.64; H14 8.81 6.10 10.76; H15 9.82 7.35 11.55; H16 10.49 8.26 9.36; H17 10.75 6.49 9.31; H18 10.11 8.24 6.95; H19 8.75 7.24 6.37; H20 10.28 6.45 6.88"}, {"state": "GaF₃", "formula": "GaF₃", "bonded_neighbours_Å": {"Ga1": "F4 1.72, F2 1.72, F3 1.72"}, "bader_charges_e": {"Ga1": 2.07, "F4": -0.69}}, {"state": "the surface without its Ga atom and 3 F, with its other metal atoms free to change sites", "formula": "Ga₄₇F₁₄₁", "other_starts_relaxed_by_dft_lie_higher_by_eV": [0.74, 0.94, 0.95, 1.15, 1.26], "bonded_neighbours_Å": {"F172": "Ga45 1.95, Ga44 1.96", "Ga45": "F95 1.85, F170 1.86, F169 1.90, F172 1.95, F97 1.98, F96 1.99", "F169": "Ga45 1.90, Ga47 1.97", "F170": "Ga45 1.86, Ga40 1.89", "F95": "Ga45 1.85, Ga15 1.92", "Ga15": "F174 1.71, F179 1.89, F99 1.90, F177 1.91, F95 1.92", "Ga31": "F139 1.72, F138 1.84, F137 1.90, F166 1.91, F127 2.01", "Ga16": "F102 1.85, F101 1.87, F100 1.89, F177 1.90, F99 1.91, F98 1.93"}, "gap_eV": {"r²SCAN+rVV10": 4.44, "HSE06-D3(BJ)": 5.98}, "dipole_e_Å": 0.3}]}, "run_times": ["r²SCAN+rVV10 relaxation in our DFT code, with the learned potential PET-MAD choosing the steps, 17 runs (188 to 208 atoms): 59 to 608 s each on 16 vCPUs (AMD EPYC, AMD EPYC 9755, Intel Xeon).", "r²SCAN+rVV10 single point in our DFT code, with a search for lower electronic states, 17 runs (188 to 208 atoms): 98 to 327 s each on 16 vCPUs (AMD EPYC, AMD EPYC 9755, Intel Xeon, Intel Xeon 6975P-C).", "search for low forms with the learned potential PET-MAD and D3(BJ), 5 runs (188 to 208 atoms): 2,524 to 4,671 s each on 16 vCPUs (AMD EPYC, Intel Xeon).", "search for low forms with the learned potential PET-MAD and D3(BJ) (192 atoms): 2,441 s on 32 vCPUs (Intel Xeon).", "rev-vdW-DF2 single point in our DFT code, with a search for lower electronic states, 4 runs (188 to 208 atoms): 71 to 220 s each on 16 vCPUs (AMD EPYC, AMD EPYC 9755).", "RPBE single point in our DFT code, with a search for lower electronic states, 4 runs (188 to 208 atoms): 50 to 176 s each on 16 vCPUs (AMD EPYC, AMD EPYC 9755).", "HSE06-D3(BJ) single point in our DFT code, with a search for lower electronic states, 2 runs (188 to 192 atoms): 20 to 21 s each on one H200.", "ωB97M-V single point in our DFT code, with a search for lower electronic states (192 atoms): 58 s on one H200.", "HSE06-D3(BJ) single point in our DFT code, with a search for lower electronic states, 2 runs (188 to 208 atoms): 21 to 28 s each on one H100.", "ωB97M-V single point in our DFT code, with a search for lower electronic states, 3 runs (188 to 208 atoms): 59 to 79 s each on one H100.", "search for a molecule's low forms with the learned potential OrbMol-v2, 3 runs (4 to 20 atoms): 16 to 39 s each on 8 vCPUs (AMD EPYC, Intel Xeon).", "r²SCAN+rVV10 relaxation of a molecule in our DFT code, with the learned potential OrbMol-v2 choosing the steps, 4 runs (4 to 20 atoms): 16 to 37 s each on 16 vCPUs (AMD EPYC).", "r²SCAN+rVV10 single point of a molecule in our DFT code, with a search for lower electronic states, 2 runs (4 to 16 atoms): 29 to 47 s each on 8 vCPUs (AMD EPYC).", "rev-vdW-DF2 single point of a molecule in our DFT code, with a search for lower electronic states, 2 runs (4 to 16 atoms): 20 to 30 s each on 8 vCPUs (AMD EPYC).", "RPBE single point of a molecule in our DFT code, with a search for lower electronic states, 2 runs (4 to 16 atoms): 10 to 15 s each on 8 vCPUs (AMD EPYC).", "HSE06-D3(BJ) single point of a molecule in our DFT code, with a search for lower electronic states (16 atoms): 13 s on one H200.", "ωB97M-V single point of a molecule in our DFT code, with a search for lower electronic states (16 atoms): 20 s on one H200.", "r²SCAN+rVV10 single point of a molecule in our DFT code, with a search for lower electronic states, 2 runs (20 atoms): 55 to 294 s each on 16 vCPUs (Intel Xeon).", "rev-vdW-DF2 single point of a molecule in our DFT code, with a search for lower electronic states (20 atoms): 38 s on 16 vCPUs (AMD EPYC).", "RPBE single point of a molecule in our DFT code, with a search for lower electronic states (20 atoms): 52 s on 16 vCPUs (Intel Xeon).", "HSE06-D3(BJ) single point of a molecule in our DFT code, with a search for lower electronic states (20 atoms): 15 s on one H100.", "ωB97M-V single point of a molecule in our DFT code, with a search for lower electronic states (20 atoms): 23 s on one H100.", "HSE06-D3(BJ) single point of a molecule in our DFT code, with a search for lower electronic states (4 atoms): 23 s on 8 vCPUs (AMD EPYC).", "ωB97M-V single point of a molecule in our DFT code, with a search for lower electronic states (4 atoms): 61 s on 8 vCPUs (AMD EPYC).", "r²SCAN+rVV10 single point of the bulk crystal in our DFT code, with a search for lower electronic states (8 atoms): 5 s on 16 vCPUs (AMD EPYC).", "rev-vdW-DF2 single point of the bulk crystal in our DFT code, with a search for lower electronic states (8 atoms): 5 s on 16 vCPUs (AMD EPYC).", "RPBE single point of the bulk crystal in our DFT code, with a search for lower electronic states (8 atoms): 4 s on 16 vCPUs (AMD EPYC).", "HSE06-D3(BJ) single point of the bulk crystal in our DFT code, with a search for lower electronic states (8 atoms): 56 s on 16 vCPUs (AMD EPYC).", "ωB97M-V single point of the bulk crystal in our DFT code, with a search for lower electronic states (8 atoms): 18 s on one H200."]}